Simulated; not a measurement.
{"fragment": "MoF5", "formula": "MoF5", "covered_by": "B*, 26 in the cell, or 23.2 a nm²", "face": "Mo(110)", "about": "Part of a network of reactions for the thermal atomic layer deposition of Mo on itself. The slab was cut from the crystal at rev-vdW-DF2's lattice (a = 3.149 Å), and is 6.7 Å thick, with its lowest 50% of atoms held. In rev-vdW-DF2's tests of this slab with Cl, CO and an adatom, a finer k-mesh than the energies' moved an energy of adsorption by up to 0.03 eV (1.5%), a wider cell (where the site was the same) by 0.02 eV (0.8%), and more held layers by 0.02 eV (0.9%), where the percentages are of those energies' mean size. ", "method": "Plane-wave PAW DFT in our DFT code. rev-vdW-DF2 made the structures and vibrations, from starts that learned potentials proposed, and r²SCAN+rVV10, optB88-vdW and RPBE are single points on those structures. optB88-vdW is close kin to rev-vdW-DF2, so their agreement shows little. RPBE has no dispersion, so it binds large fragments too weakly, to the slab and to each other. A star marks what is adsorbed. Energies are electronic, with no zero-point energy unless they say so. PET-MAD ran with D3 dispersion. The slab is Mo64, with its lowest 32 atoms held, in a cell of 1.12 nm² by 25 Å, with a dipole correction. Its k-mesh is 2×2 shifted for structures and 3×3 for energies, which are extrapolated from a Gaussian smearing of 0.2 eV. Each energy had a search for lower electronic states. rev-vdW-DF2's also tested for a magnet, and the other methods have spin only where it found one. In a bond or a structure the slab's atoms are marked (s) and the layer's (l), and z is from the slab's highest atom under the layer alone. Atoms count as bonded within 1.22 times the sum of their covalent radii plus 0.1 Å, and hollows of different stacking aren't told apart. Wavenumbers are with the slab held still, so by the reduced mass the stretch of a bond to one of its atoms is too low, by up to about half where that atom is much the lighter. The layer is held still too, so the stretch of a heavy atom's bond to one of its light atoms can be several times too low. The layer serves as the surface. Its atoms stay near their places in the lowest arrangement found in which all touch the slab, and none of the slab's moves by over about 1.8 Å. Each energy is taken against that layer alone. Whatever the equation names is added to the whole layer. Whether such a layer would form, or last at a process's temperature, isn't tested here.", "the_layer_alone_in_rev-vdW-DF2": {"copies_by_their_bonds": {"B to 3 Mo": 22, "B to 4 Mo": 4}, "contacts_of_bonding_length_between_copies": {"B–B": 40}}, "known_errors": ["Against 9 binding energies of H, O and small molecules on Ru, Rh and Ir, derived from measurements, the mean absolute error was 0.33 eV (29% of the mean size) in rev-vdW-DF2, 0.49 (43%) in r²SCAN+rVV10, 0.33 (29%) in optB88-vdW and 0.29 (25%) in RPBE. In rev-vdW-DF2, all of them were too strong. RPBE's error is mostly that of NH₃ and two alkanes, which it binds too weakly or not at all. In rev-vdW-DF2, 7 differences between them of over 0.2 eV (0.61 on average) were 25% off, and 100% had the right sign. So rev-vdW-DF2 missed our pass mark (0.2 eV and 25%, with differences under 50% off and 85% right in sign). Trends between faces are barely tested. No measured case had a halogen, a precursor or a large ligand, or was on Mo or a compound.", "In all 26 whole reactions that were checked against tabulated enthalpies (of metal halides, carbonyls and RuO₄), all four methods put the way from the gaseous precursor to the film too far uphill, by a mean 1.6 to 1.9 eV a molecule (47% to 57% of the mean size). Their spread doesn't show this error, and how it's shared among the steps is unknown.", "That check is of clean faces. Among spectators only two values were checked, water's binding among O on Ru and CO's barrier to burning among O on Rh (with 0.44 of a layer, against the measured 0.5), and the mean absolute error was 0.18 eV (20% of the mean size) in rev-vdW-DF2, 0.33 (37%) in r²SCAN+rVV10, 0.18 (21%) in optB88-vdW and 0.27 (30%) in RPBE. These are too few for a pass.", "A lower arrangement may exist. A fragment that is no step's reactant has seldom had such a start.", "Of 161 random states and tops on covered faces, a search twice as long from another seed found one lower by over 0.1 eV for 29 (18%), by 1.12 eV at most, and only a higher one for 25. It found one for 1 of the 2 that had none.", "In 14 random cases with no spin in the narrower cells, VASP's r²SCAN+rVV10 gave the saddles' heights over their two ends within 0.008 eV of this program's on average (1.0% of their mean size), and 0.04 eV at worst."], "search": "The learned potential PET-MAD relaxed 112 starts, and then 96 changes to the lowest. The starts brought the free molecule down onto the layer, and as that could bond its centre to the surface, 72 more were docked. Another learned potential relaxed the lowest again, with more starts. DFT relaxed 5 of the proposed structures.", "reaction": "MoF5(g) → MoF5*", "its_energy_eV": {"covered": {"rev-vdW-DF2": -2.19, "r²SCAN+rVV10": -2.23, "optB88-vdW": -2.15, "RPBE": -0.93, "range": "1.30 eV, 69% of their mean size (0.08 eV without RPBE)", "signs": "agree"}, "clean": {"rev-vdW-DF2": -4.0, "r²SCAN+rVV10": -4.52, "optB88-vdW": -4.08, "RPBE": -2.62}}, "rise_from_the_clean_face_eV": {"rev-vdW-DF2": 1.82, "r²SCAN+rVV10": 2.29, "optB88-vdW": 1.93, "RPBE": 1.69, "range": "0.60 eV, 31% of their mean size (0.47 eV without RPBE)", "signs": "agree"}, "in_rev-vdW-DF2": {"bonded": "Mo to 6 B; F to 1 B (×2)", "bonded_on_the_clean_face": "Mo to 4 Mo; F to 1 Mo (×4)", "bonds_to_the_slab_Å": {"Mo1–B(l)": [2.41, 2.42, 2.47, 2.48, 2.48, 2.55], "F5–B(l)": [1.4], "F6–B(l)": [1.45]}, "own_bonds_Å": {"Mo1–F2": 1.87, "Mo1–F3": 1.87, "Mo1–F4": 1.87, "Mo1–F5": 2.49, "Mo1–F6": 2.28}, "bader_charge_e": -1.02, "bader_charges_e": {"Mo1": 2.19, "F2": -0.55, "F3": -0.54, "F4": -0.54, "F5": -0.8, "F6": -0.77}, "work_function_eV": {"the_layer_alone": 5.95, "with_it": 6.6}, "structure_Å": "Mo1 0.00 0.00 3.25; F2 1.53 0.75 4.04; F3 -0.01 -1.17 4.70; F4 -1.12 1.25 4.08; F5 1.93 -1.48 2.71; F6 -2.11 -0.86 3.23; B(l) 1.42 0.81 1.48; B(l) 0.03 1.78 1.54; B(l) -0.37 -1.75 1.54; B(l) -1.85 -0.78 1.81; B(l) 1.33 -1.05 1.52; B(l) -1.42 0.89 1.33"}, "doubts": ["Some of these results are doubtful; see the notes after them."], "notes_on_the_results": {"doubts": ["In MoF5* one Mo–F bond is 2.49 Å, against another's 1.87, so that ligand has nearly left.", "In rev-vdW-DF2 4 of 5 starts of MoF5* on the clean face didn't stay as they were. The lowest of those became MoF4* + F*, 0.76 eV below the given state, which may be short-lived.", "On PET-MAD 55 of 64 starts of MoF5* on the clean face broke up, so it may split as it lands. Its state is only the lowest that stayed whole."]}, "run_times": ["a search for a fragment's layers with the learned potential PET-MAD (90 atoms): 1,291 s on 16 vCPUs (AMD EPYC).", "anneals by molecular dynamics, and relaxations with a learned potential, and not DFT (90 atoms): 108 s on one shared H100.", "relaxations with a learned potential, and not DFT, 2 runs (90 to 96 atoms): 1 to 13 s each on one shared H100.", "rev-vdW-DF2 relaxation of a slab in our DFT code, 10 runs (90 to 96 atoms): 45 to 1,074 s each on 16 vCPUs (AMD EPYC, Intel Xeon).", "rev-vdW-DF2 single point on a slab in our DFT code, with a search for lower electronic states, 4 runs (90 to 96 atoms): 34 to 449 s each on 16 vCPUs (AMD EPYC, Intel Xeon).", "a search for a fragment's poses with the learned potential PET-MAD (96 atoms): 1,015 s on 16 vCPUs (AMD EPYC).", "r²SCAN+rVV10 single point on a slab in our DFT code, with a search for lower electronic states, 2 runs (90 to 96 atoms): 188 to 268 s each on 16 vCPUs (AMD EPYC, Intel Xeon).", "optB88-vdW single point on a slab in our DFT code, with a search for lower electronic states, 2 runs (90 to 96 atoms): 79 to 213 s each on 16 vCPUs (Intel Xeon).", "RPBE single point on a slab in our DFT code, with a search for lower electronic states, 2 runs (90 to 96 atoms): 49 to 146 s each on 16 vCPUs (AMD EPYC, Intel Xeon).", "rev-vdW-DF2 force constants of an adsorbate by finite differences in our DFT code (96 atoms): 1,773 s on 16 vCPUs (Intel Xeon)."]}